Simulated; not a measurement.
{"formula": "Pd2B", "space_group": "Pnnm", "property": "lattice thermal conductivity", "of": {"temperature_K": 600}, "method": {"name": "the phonons' Boltzmann equation with three-phonon, four-phonon and isotope scattering but none by electrons, and wave-like tunnelling between branches, on forces from r²SCAN", "program": "The DFT code, phono3py 4.13 and FourPhonon 1.3, with our own scripts for the force constants", "known_error": "In our test on six metals, against the lattice's part in published calculations that have the electrons' scattering, three came within 15% and three were about 2 to 4 times too high, and four carbides and nitrides that we checked for their high values were 4 to 9 times too high."}, "notes": ["The conductivity is a mean over directions, for the perfect lattice as it is at 0 K, whether or not that survives to this temperature.", "The force constants were fitted to the forces in 156 randomly displaced supercells, without the long-range forces of Born charges, which need a gap.", "In r²SCAN the crystal has no gap, or one of under 0.1 eV. Heat that electrons carry, which is most of a good metal's, is left out, and so is their scattering of phonons. In our test, InAs, InSb and black phosphorus, whose calculated gaps are under 0.1 eV, came within 13% of their measured conductivities. Cu, TiC and θ-TaN came within 15% of the lattice's part in published calculations that have that scattering, but W was 4 times as high. Al was about 2 to 3.5 times as high as published even without it.", "The strongest bonds set the cubic forces' share, which says little of a loosely held atom.", "The carriers' medians are weighted by the heat that each mode carries, and that of the free path needn't be the product of the other two. These medians follow whichever modes still carry the heat, so more scattering can raise them.", "Branches are counted from the lowest at each wavevector.", "The phonons' mesh has 2,057 wavevectors, and a listed mode's share of the heat is that of all its equivalent wavevectors together. The modes nearest Γ also stand for the longer waves that the mesh misses, so their shares, and those of the lowest frequencies, depend on the mesh. The four-phonon rates are sampled at random, so the lifetime and share of a mode that is scattered mostly that way can be far off.", "Tunnelling between branches is in the conductivity, and is left out of the shares of the heat and of the medians. Tunnelling isn't calculated again for any figure in grains, with one isotope or without four-phonon scattering.", "The grains' walls are taken to scatter every phonon.", "The heat capacity and the diffusivity too are the vibrations' alone.", "The supercells' electrons are smeared by 0.2 eV, which weakens any anomaly that comes from the Fermi surface.", "Wavevectors q are in the reciprocal axes of the conventional cell."], "caution": "Some of these results are doubtful; see the notes after them.", "values": {"conductivity_W_per_m_K": 2.2, "conductivity_by_axis_W_per_m_K": {"a": 1.9, "b": 2.1, "c": 2.4}, "isotopically_pure_conductivity_W_per_m_K": 2.2, "conductivity_in_100_nm_grains_W_per_m_K": 1.9, "lattice_thermal_diffusivity_mm2_per_s": 0.69, "isochoric_heat_capacity_MJ_per_m3_K": 3.11, "heat_carriers": {"median_free_path_nm": 4.1, "median_speed_km_per_s": 2.1, "median_lifetime_ps": 2.1, "percent_of_heat_capacity_that_carries_half_the_heat": 2.8}, "frequency_below_which_heat_is_carried_cm-1": {"50%": 71, "90%": 171}, "percent_of_heat_by_frequency_cm-1": {"0 to 25": 10, "25 to 50": 24, "50 to 75": 20, "75 to 100": 14, "100 to 125": 13, "125 to 150": 7, "150 to 175": 3, "175 to 200": 2, "200 to 225": 2, "225 to 250": 0, "over 250": 5}, "percent_of_heat_by_branch": {"1": 21, "2": 18, "3": 23, "4": 9, "5": 6, "6": 5, "7 to 18": 18}, "modes_that_carry_the_most_heat": [{"branch": 3, "at": "q = (0, 0, 1/17)", "equivalent_wavevectors": 2, "frequency_cm-1": 32, "speed_km_per_s": 5.0, "lifetime_ps": 28, "percent_of_heat": 3.5}, {"branch": 3, "at": "q = (1/11, 1/11, 1/17)", "equivalent_wavevectors": 8, "frequency_cm-1": 55, "speed_km_per_s": 4.7, "lifetime_ps": 4.9, "percent_of_heat": 1.7}, {"branch": 3, "at": "q = (1/11, 0, 1/17)", "equivalent_wavevectors": 4, "frequency_cm-1": 44, "speed_km_per_s": 4.8, "lifetime_ps": 8.1, "percent_of_heat": 1.6}, {"branch": 3, "at": "q = (0, 1/11, 1/17)", "equivalent_wavevectors": 4, "frequency_cm-1": 42, "speed_km_per_s": 4.8, "lifetime_ps": 7.4, "percent_of_heat": 1.4}, {"branch": 1, "at": "q = (0, 0, 1/17)", "equivalent_wavevectors": 2, "frequency_cm-1": 15, "speed_km_per_s": 2.4, "lifetime_ps": 46, "percent_of_heat": 1.4}, {"branch": 3, "at": "q = (1/11, 0, 0)", "equivalent_wavevectors": 2, "frequency_cm-1": 31, "speed_km_per_s": 4.7, "lifetime_ps": 10, "percent_of_heat": 1.2}, {"branch": 3, "at": "q = (1/11, 1/11, 0)", "equivalent_wavevectors": 4, "frequency_cm-1": 47, "speed_km_per_s": 4.9, "lifetime_ps": 5.7, "percent_of_heat": 1.2}, {"branch": 3, "at": "q = (0, 1/11, 0)", "equivalent_wavevectors": 2, "frequency_cm-1": 28, "speed_km_per_s": 4.6, "lifetime_ps": 11, "percent_of_heat": 1.1}], "heat_capacity_weighted_anharmonic_linewidth_percent_of_frequency": 7.3, "cubic_forces_at_classical_thermal_displacements_percent_of_harmonic": 28, "four_phonon_percent_of_heat_carrying_phonons_scattering": 18, "tunnelling_percent_of_conductivity": 11}, "structure": {"cell": {"a": 4.685, "b": 5.16, "c": 3.148}, "sites": [["Pd", "4g", 0.2544, 0.344, 0], ["B", "2a", 0, 0, 0]], "relaxed_in": "r²SCAN", "starting_structure": "a measured one from the Crystallography Open Database"}, "ground_state": {"method": "r²SCAN", "program": "dft", "energy_above_hull_meV_per_atom": 0, "magnetic_order": "none"}, "notes_on_the_results": {"notes": ["The conductivity would be 22% higher without four-phonon scattering, and unchanged in the relaxation-time approximation.", "Our own correction for the longest sound waves, which phono3py's mesh samples poorly, gives 8% of the conductivity.", "At 600 K its phonons are strongly damped. Heat then also shifts their frequencies, which is left out, and can change the value by a third or more.", "A separate calculation of its harmonic spectrum, by frozen waves, found no imaginary mode at its own wavevectors."]}, "run_times": {"this_property": ["Drawing of randomly displaced supercells: 1 s on 4 vCPUs (AMD EPYC).", "r²SCAN single point, 156 runs: from 7 s (18 atoms, 80 k-points) to 82 s (30 atoms, 64 k-points) on 16 vCPUs, summing to 49 min.", "r²SCAN single point, 4 runs (18 atoms, 72 k-points): 18 to 23 s each on 4 vCPUs (AMD EPYC), summing to 84 s.", "phono3py and FourPhonon, phonon Boltzmann transport with three-phonon scattering and randomly sampled four-phonon processes, after a fit of force constants to given forces (6 atoms, 2,057 three-phonon q-points): 3.4 min on 16 vCPUs (AMD EPYC).", "Together these used 14 vCPU-hours."]}}